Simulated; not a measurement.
{"formula": "Rh2S3", "space_group": "Pbcn", "property": "core-level shift in X-ray photoemission", "of": {"line": "S 2p", "reference": "2H-TaS₂, in space group 194"}, "method": {"name": "r²SCAN without spin–orbit coupling, with a core electron taken out of one atom in a supercell of 40 atoms, and the valence electrons relaxed (ΔSCF). Our own script subtracts the reference crystal's result", "program": "VASP 6.6.1, with our DFT code and pydefect 0.10.1 for a charged supercell's images", "known_error": "In our tests on 31 lines of mostly covalent crystals with a gap and no oxygen or halogen, it missed the measured shifts by 0.3 eV on average, usually too high, and by about 0.9 in diamond, AlN and ZnS, while in ionic oxides most shifts were about 1 eV too high."}, "notes": ["The hole leaves the supercell charged. The screening part includes a correction of +0.12 eV for its periodic images, with the electrons' permittivity of 19.5 to 21.5 that our DFT code gives in r²SCAN.", "Counted from the valence band's top, as the known error's measurements of such crystals are too, a shift tells as much of that top as of the atom's charge. Counted from the Fermi level, as most spectra are, the line would lie higher by up to that top's real distance from the conduction band. The top is r²SCAN's, whose error differs between kinds of state, so a small shift between two crystals with unlike tops may be the functional's.", "The sites of S are numbered as the structure lists them, and a value without a site is the mean over its atoms.", "A positive shift is a higher binding energy than the reference's. The initial-state part is from the level's depth in the ground state, and the screening part is positive where the hole is screened less well than in the reference. Satellites, vibrations and surfaces are left out.", "The level's depth is from the crystal's own cell, and the screening part from two runs of the supercell with the same settings, with the hole and without. There the hole's atom is a species of its own, and the others may have softer PAW files.", "The reference was calculated at its measured structure."], "caution": "The crystal's structure or ground state is in some doubt; see the notes after the results.", "structure": {"cell": {"a": 8.514, "b": 6.005, "c": 6.163}, "sites": [["Rh", "8d", 0.1064, 0.2487, 0.0327], ["S", "4c", 0, 0.548, 0.25], ["S", "8d", 0.1515, 0.1092, 0.3935]], "relaxed_in": "r²SCAN", "starting_structure": "a measured one from the Crystallography Open Database"}, "values": {"binding_energy_from_the_valence_band_top_eV": 161.9, "binding_energy_shift_eV": 1.09, "initial_state_part_eV": 1.26, "screening_part_eV": -0.17, "binding_energy_from_the_valence_band_top_by_site_eV": {"S1": 161.95, "S2": 161.87}, "binding_energy_shift_by_site_eV": {"S1": 1.14, "S2": 1.06}, "initial_state_part_by_site_eV": {"S1": 1.29, "S2": 1.25}, "screening_part_by_site_eV": {"S1": -0.14, "S2": -0.18}, "counted_from": "the valence band's top", "reference_counted_from": "the Fermi level"}, "ground_state": {"method": "r²SCAN", "program": "our DFT code", "energy_above_hull_meV_per_atom": 0, "magnetic_order": "none"}, "notes_on_the_results": {"notes": ["The remaining notes are on the crystal's structure and ground state.", "In r²SCAN, a gap as narrow as this crystal's is often half the real one, or less."]}, "run_times": {"this_property": ["Our DFT code, r²SCAN DFPT permittivity and Born charges with their ground state (20 atoms, 96 k-points, 336-point k-mesh for the density and further k-points of its own for the field's response): 3.3 min on 16 vCPUs (AMD EPYC).", "pydefect, image-charge correction: 1 s on 4 vCPUs (Intel Xeon).", "Its runs, timed or not, include those on its reference."]}}